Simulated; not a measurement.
{"formula": "BaFeIrO6", "space_group": "P312", "property": "Bader charges", "method": {"name": "r²SCAN+U (U = 2.5 eV on Fe), with Bader's analysis of the density", "program": "our DFT code", "known_error": "In our tests on over 100 crystals, our DFT code's and VASP's mean charges of an element differed by 0.01 e in the median, and by about 0.3 e at most, in perchlorates, where our DFT code's match a calculation with all the electrons."}, "notes": ["Sites are numbered by element in the order of the structure's list, and are given only where an element's atoms differ by 0.05 e or more.", "A range is over the atoms of one site, which the magnetic order or its distortion makes unlike.", "A Bader charge is not an oxidation state: in a salt it's usually smaller, and in an alloy it also counts how the atoms share the space.", "Our own script averages the atoms' charges, and gives any maximum of the density on a bond between two like atoms of a non-metal or metalloid to those atoms.", "Electrons between the atoms, as in an electride, count as an atom's unless the density has a maximum there.", "The values leave out spin–orbit coupling.", "The remaining notes are on the crystal's structure and ground state.", "The magnetic orders were compared without spin–orbit coupling, which is strong on Ir, and can change which is lowest.", "r²SCAN+U can choose the wrong magnetic order, or give one to a crystal that really has none."], "caution": "The crystal's structure or ground state is in some doubt; see the notes after the results.", "structure": {"cell": {"a": 5.245, "c": 5.638}, "sites": [["Ba", "1a", 0, 0, 0], ["Fe", "1d", "1/3", "2/3", 0.5], ["Ir", "1f", "2/3", "1/3", 0.5], ["O", "6l", 0.4005, 0.0134, 0.6927]], "relaxed_in": "r²SCAN+U (U = 2.5 eV on Fe)", "starting_structure": "a calculated one from the Alexandria database"}, "values": {"mean_charges_e": {"Ba": 1.71, "Fe": 1.93, "Ir": 2.4, "O": -1.01}, "charges_of_unlike_sites_e": {"O": {"from": -1.03, "to": -0.97}}, "mean_basin_volumes_Å3": {"Ba": 25.7, "Fe": 7.6, "Ir": 10.4, "O": 15.1}}, "ground_state": {"method": "r²SCAN+U", "program": "our DFT code", "energy_above_hull_meV_per_atom": 63, "magnetic_order": "antiferromagnetic", "kind_of_order_is_decided_in_this_method": false}, "notes_on_the_results": {"notes": ["The remaining notes are on the crystal's structure and ground state.", "The magnetic order is undecided, since the lowest states are too close to rank with confidence.", "A distortion to a lower symmetry strains the crystal by up to 2.0% and shifts atoms by up to 0.07 Å, which is averaged out in the structure that is given.", "The crystal comes out as a metal with its U, which suits insulators: a U favours moments, and an order of charges or orbitals that would open a gap can be missed."]}, "run_times": {"this_property": ["Our DFT code, r²SCAN+U single point with Bader charges (18 atoms, 384 k-points, spin-polarised): 2.3 min on 16 vCPUs (AMD EPYC)."]}}